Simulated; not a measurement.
{"formula": "Cs3Zr2I9", "space_group": "P6_3/mmc", "property": "large polarons", "method": {"name": "r²SCAN+rVV10, by Fröhlich's model and Feynman's solution of it, from the band masses, the Born charges and the vibrations at Γ, with the response to a field in r²SCAN", "program": "dft", "known_error": "In our tests on six simple semiconductors and halides, the electrons' coupling lay within 20% of the value that follows from measurements in five (listed by Devreese, arXiv:cond-mat/0004497) and was half of it in CuCl (whose measured phonon we took from memory), and holes, edges of d or f bands and compounds of Pb, Bi or Po weren't tested."}, "notes": ["Spin–orbit coupling is left out. Where an edge is made of the levels of I, other than s levels, it can change that carrier's mass severalfold, and the other values change with the mass.", "Masses are in electron masses, at the polar phonons' energy from each band edge, and α is the Fröhlich coupling. The model leaves out short-range forces, which can trap a carrier whatever its α.", "Here k is in the reciprocal vectors of the cell that is given."], "caution": "Some of these results are doubtful; see the notes after them.", "structure": {"cell": {"a": 8.29, "c": 19.889}, "sites": [["Cs", "2b", 0, 0, 0.25], ["Cs", "4f", "1/3", "2/3", 0.0703], ["Zr", "4f", "1/3", "2/3", 0.6706], ["I", "6h", 0.4937, 0.9874, 0.25], ["I", "12k", 0.1677, 0.3354, 0.5884]], "relaxed_in": "r²SCAN+rVV10", "starting_structure": "a measured one from the Crystallography Open Database"}, "values": {"electron_frohlich_coupling": null, "electron_polaron_binding_meV": null, "electron_polaron_mass_m_e": null, "hole_frohlich_coupling": null, "hole_polaron_binding_meV": null, "hole_polaron_mass_m_e": null, "mean_longitudinal_polar_phonon_meV": null}, "ground_state": {"method": "r²SCAN+rVV10", "program": "dft", "energy_above_hull_meV_per_atom": 0, "magnetic_order": "none"}, "notes_on_the_results": {"notes": ["A polar vibration is so soft that the coupling depends on small errors in the forces. The lowest polar one lies at 33 cm⁻¹, and its kinetic energy is 52% Cs and 47% I. Adding (2.5 meV)² to the square of each vibration's energy changes the coupling by more than our limit of 8%.", "ε∞ is 4.77 and ε₀ is 8.38, and 1/ε∞ − 1/ε₀, as a mean over directions, is 0.0904. The longitudinal polar modes that screen most lie between 5 and 24 meV. One mean stands for them only roughly. Of all this, only ε∞ counts as a value.", "Electrons, at Γ: the conductivity mass is 1.6, and α uses ⟨√m⟩² = 1.5, over 2 bands. Summed over the polar modes, α is 4.12, and with a mean phonon of 11 meV the length √(ħ/2mω) is 15.7 Å. The polaron is bound by 46.1 meV, and its mass is 6.3. With the band's anisotropy, the coupling is taken to add to the polaron's mass as α = 5.01 would in a round band. The bands' mixing, which is left out, would make the polaron heavier. By direction and band, the masses run from about 0.58 to 2.3 or more, so one mass stands for them only roughly. None of these numbers for the electrons counts as a value, since they rest on that soft vibration.", "Holes, at a point near k = (0.33, 0.29, 0): the conductivity mass is 2.5, and α uses ⟨√m⟩² = 3.3, over 2 bands. Summed over the polar modes, α is 6.03, and with a mean phonon of 11 meV the length √(ħ/2mω) is 10.5 Å. The polaron is bound by 71.9 meV, and its mass is 170. With the band's anisotropy, the coupling is taken to add to the polaron's mass as α = 9.11 would in a round band. The bands' mixing, which is left out, would make the polaron heavier. By direction and band, the masses run from about 0.85 to 27 or more, so one mass stands for them only roughly. The polaron's binding and mass are unsure, since so strongly coupled a carrier may well trap itself and hop, which a large polaron's model doesn't describe. None of these numbers for the holes counts as a value, since they rest on that soft vibration.", "The lowest vibration at Γ, at 10 cm⁻¹, is too near zero to tell whether the crystal would distort.", "With so narrow a calculated gap, ε∞ and a light band's mass can be far off, and the polarons' values with them.", "The remaining notes are on the crystal's structure and ground state.", "At its size, the gap in r²SCAN+rVV10 is typically 20 to 40% too narrow, by our tests, and can be under half the real one."]}, "run_times": {"this_property": ["r²SCAN+rVV10 finite-difference Γ-point phonons with their ground state (28 atoms, 50 k-points): 3.1 min on 16 vCPUs (AMD EPYC).", "r²SCAN DFPT permittivity and Born charges with their ground state (28 atoms, 50 k-points, further k-points of its own for the field's response): 2.3 min on 16 vCPUs (Intel Xeon).", "r²SCAN+rVV10 single point with band energies, 3 runs (28 atoms, 32 k-points): from 21 s (bands at 1 k-point) to 2.5 min (bands at 197 k-points) on 16 vCPUs (Intel Xeon), summing to 3.7 min.", "Together these used 2.4 vCPU-hours."]}}